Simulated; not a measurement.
{"formula": "Li4CrPaO6", "space_group": "C2", "property": "refractive index and optical absorption", "method": {"name": "r²SCAN+U by independent particles, moved to HSE06's gap, without excitons, local fields, phonons or spin–orbit coupling", "program": "dft", "known_error": "We have no test on magnets, and in our tests on 54 other crystals with direct gaps over 1.2 eV, it missed the refractive index measured below the gap by 3% on average."}, "notes": ["In a magnet one shift for all transitions is crude, and those within an ion's own shell, which colour many such crystals, are missing. If p, d or f levels of Pa form a band edge, spin–orbit coupling mixes them, which can brighten a weak or forbidden transition, though not one that parity forbids, and can shrink the spread between polarisations. r²SCAN+U misplaces the f levels of Pa, so the transitions from or to them are unreliable.", "Spin–orbit coupling, which is left out, narrows the band gap by an estimated 0.09 eV, and may move the onsets by as much.", "The onsets share the error of HSE06's gap. In our tests on 44 magnetic insulators of 3d metals, HSE06 missed the measured gap, mostly an edge of absorption, by 0.7 eV on average, and was usually too wide.", "The remaining notes are on the crystal's structure and ground state.", "Few compounds of Pa have been made, so a missing competing phase is likelier than usual.", "In our tests on oxides, the gap in r²SCAN with a U missed measured ones by 0.5 eV on average, and was about as often too wide as too narrow.", "r²SCAN+U can choose the wrong magnetic order, or give one to a crystal that really has none."], "caution": "The crystal's structure or ground state is in some doubt; see the notes after the results.", "structure": {"cell": {"a": 5.272, "b": 9.497, "c": 5.114, "beta": 106.07}, "sites": [["Li", "2a", 0, 0, 0], ["Li", "2a", 0, 0.2733, 0], ["Li", "2a", 0, 0.5843, 0], ["Li", "2b", 0, 0.4585, 0.5], ["Cr", "2b", 0, 0.1219, 0.5], ["Pa", "2b", 0, 0.7915, 0.5], ["O", "4c", 0.2179, 0.2748, 0.7284], ["O", "4c", 0.2194, 0.9688, 0.7324], ["O", "4c", 0.246, 0.1257, 0.2634]], "relaxed_in": "r²SCAN+U (U = 1 eV on Cr)", "starting_structure": "a calculated one from the Open Quantum Materials Database"}, "values": {"refractive_index_at_long_wavelengths": 1.92, "electronic_permittivity": 3.7, "refractive_index_at_589_nm": 1.96, "refractive_index_at_589_nm_by_polarisation": {"nearly perpendicular to the ab plane": 1.88, "at 7° from b": 1.99, "at 8° from a": 2.0}, "birefringence_at_long_wavelengths": 0.105, "birefringence_at_589_nm": 0.114, "abbe_number": 40, "onset_of_direct_absorption_at_1_per_μm_eV": 4.83, "onset_above_band_gap_eV": 0.14, "onset_of_direct_absorption_at_10_per_μm_eV": 5.94, "direct_absorption_at_589_nm_per_μm": 0, "efficiency_of_an_ideal_solar_cell_0.5_μm_thick_by_direct_absorption_percent": 0.0}, "ground_state": {"method": "r²SCAN+U", "program": "dft", "energy_above_hull_meV_per_atom": 36, "magnetic_order": "antiferromagnetic", "kind_of_order_is_decided_in_this_method": false}, "notes_on_the_results": {"notes": ["Every transition is moved up by 1.64 eV, which makes the least direct gap 4.71 eV, as in HSE06. The band gap in HSE06 is 4.69 eV, and without phonons nothing is absorbed between the two.", "The transition across r²SCAN+U's least direct gap is forbidden or nearly so: its Kane energy 2|p|²/m is under 0.01 eV. The first transition at that point whose mean Kane energy is 1 eV or more lies 2.78 eV higher.", "Some polarisation reaches 1 per μm at 4.77 eV, and at 5.21 eV all of them do, a spread of 0.45 eV. The first polarisation lies at 13° from c and the last at 46° from a, 79° apart. In between, the strongest absorption falls back to 1.6 per μm, at 5.06 eV.", "Up to 12 eV, the mean ε₂, smoothed by 0.1 eV, has peaks of 4.7 at 7.9 eV and 3.9 at 10.7 eV.", "The remaining notes are on the crystal's structure and ground state.", "The magnetic order is undecided, since the lowest states are too close to rank with confidence.", "The gap depends on the order: in r²SCAN+U and on the same k-points, another state, with a net moment of 3.0 μB per formula unit, has a gap that is 0.10 eV narrower."]}, "run_times": {"this_property": ["HSE06 single point with band energies (24 atoms, 24 k-points, bands at 5 k-points, spin-polarised): 5.6 min on 16 vCPUs (AMD EPYC).", "r²SCAN+U single point with independent-particle optics, 2 runs (24 atoms, 144 k-points, spin-polarised): 1.9 min (1 k-point for the optics, 69 empty bands) and 30 min (94 empty bands, k·p interpolation between the k-points) on 16 vCPUs (AMD EPYC).", "Together these used 10 vCPU-hours."]}}